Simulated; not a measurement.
{"formula": "Pd2RuO6", "space_group": "P4_2/mnm", "property": "orbital make-up of the electronic states", "method": {"name": "r²SCAN, with Löwdin's projections of the states", "program": "our DFT code", "known_error": "In our tests on 61 crystals, our DFT code and VASP agreed within 0.05 eV on a centre and 1 point on a share nine times in ten, but another choice of orbitals often changes a share by 10 to 60% of itself, and typically moves a centre by 0.1 eV, or by 0.3 for an early metal's d and 0.7 for a metal's p."}, "notes": ["Our DFT code projects the states on free atoms' orbitals, made orthogonal by Löwdin's method, and our own script averages over energy, so counts and shares are approximate.", "A shell's centre is the mean energy of the middle 80% of its filled states, over all its element's atoms, and its marks are the means around their 10% and 90% points. Its count includes its share of the bonds, so a formally empty shell has one too.", "What a shell has below the lowest energy that is counted, as in the 2s bands of N, O and F, is left out, so its count can be short.", "Energies are from the Fermi level, and states are counted down to −12 eV. A shell may have gaps between its marks, so its centre is a mean and needn't be a level. Weight in a distant band can pull a mark far out, and the centre too.", "Densities of states are of both spins, and are converged to about 5%, except beside narrow peaks and in dips. Those at the Fermi level are averaged over about 0.1 eV, so beside a steep edge they take in its tail.", "The rest of the states lies in shells that aren't named, such as most elements' outer s, or in no orbital, as between the atoms. Most metals' empty p shells aren't projected on, so their neighbours' counts and shares take in part of that weight.", "The remaining notes are on the crystal's structure and ground state.", "Without a U, r²SCAN can turn an insulating oxide or halide with moments into a metal.", "r²SCAN can give a metal moments that are too large, or that the real one lacks, and can choose the wrong order."], "caution": "The crystal's structure or ground state is in some doubt; see the notes after the results.", "values": {"filled_shells": {"Pd 4d": {"electrons_per_atom": 7.9, "centre_eV": -4.47, "lower_mark_eV": -7.4, "upper_mark_eV": -1.6}, "Ru 4d": {"electrons_per_atom": 5.8, "centre_eV": -3.71, "lower_mark_eV": -7.4, "upper_mark_eV": -0.4}, "O 2p": {"electrons_per_atom": 4.8, "centre_eV": -4.28, "lower_mark_eV": -7.4, "upper_mark_eV": -1.2}}, "states_at_the_fermi_level_per_eV_per_atom": 0.43, "mean_states_per_eV_per_atom_in_ranges_from_the_fermi_level": {"−1.5 to 0 eV": 0.51, "−0.3 to 0 eV": 0.54, "0 to 0.3 eV": 0.31, "0 to 1.5 eV": 0.43}, "shares_at_the_fermi_level_percent": {"O 2p": 42, "Ru 4d": 26, "Pd 4d": 25, "the rest": 7}, "states_at_the_fermi_level_per_eV_per_atom_of_its_element": {"Pd 4d": 0.49, "Ru 4d": 0.99, "O 2p": 0.27}}, "structure": {"cell": {"a": 4.542, "c": 9.316}, "sites": [["Pd", "4e", 0, 0, 0.333], ["Ru", "2a", 0, 0, 0], ["O", "4f", 0.3022, 0.3022, 0], ["O", "8j", 0.3097, 0.3097, 0.3361]], "relaxed_in": "r²SCAN", "starting_structure": "a calculated one from the Alexandria database"}, "ground_state": {"method": "r²SCAN", "program": "our DFT code", "energy_above_hull_meV_per_atom": 7, "magnetic_order": "ferromagnetic", "kind_of_order_is_decided_in_this_method": false}, "notes_on_the_results": {"notes": ["Within 1.5 eV of the Fermi level the density of states, per eV and atom and averaged over about 0.1 eV, is highest (0.72) at +1.25 eV. Within 1.5 eV of the Fermi level it is lowest (0.29) at +0.25 eV.", "The remaining notes are on the crystal's structure and ground state.", "The magnetic order is undecided, since the lowest states are too close to rank with confidence.", "The ground state leaves out spin–orbit coupling, which is strong on Ru, and can change or remove the moments, and with them the order and any gap."]}, "run_times": {"this_property": ["Our DFT code, r²SCAN single point with density of states (18 atoms, 256 k-points, 1,575-point k-mesh for the density of states, spin-polarised): 51 s on 16 vCPUs (AMD EPYC)."]}}